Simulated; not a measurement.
{"formula": "ZnBeTe2", "space_group": "P-4m2", "property": "refractive index and optical absorption", "method": {"name": "r²SCAN+rVV10 by independent particles, moved to HSE06's gap, without excitons, local fields, phonons or spin–orbit coupling", "program": "dft", "known_error": "In our tests on 54 crystals with direct gaps over 1.2 eV, it missed the refractive index measured below the gap by 3% on average, while Abbe numbers were about a quarter too high, and absorption near the edge was often only half the measured."}, "notes": ["If p, d or f levels of Te form a band edge, spin–orbit coupling mixes them, which can brighten a weak or forbidden transition, though not one that parity forbids, and can shrink the spread between polarisations.", "The onsets share the error of HSE06's gap. In our tests on 150 semiconductors to which it gave 1 to 4 eV, HSE06 missed the measured gap by 0.3 eV on average, and was up to about 1 eV too narrow in ionic ones.", "Coordinates of k are in the reciprocal axes of the conventional cell.", "The remaining notes are on the crystal's structure and ground state.", "The gap in r²SCAN+rVV10 is typically 20 to 30% too narrow, by our tests.", "With spin–orbit coupling a gap in r²SCAN+rVV10 is usually too narrow, so it needn't be nearer the real one than the gap without."], "caution": "Some of these results are doubtful; see the notes after them.", "structure": {"cell": {"a": 4.132, "c": 5.899}, "sites": [["Zn", "1a", 0, 0, 0], ["Be", "1c", 0.5, 0.5, 0.5], ["Te", "2g", 0, 0.5, 0.2703]], "relaxed_in": "r²SCAN+rVV10", "starting_structure": "a calculated one, made by putting other elements into a structure from the Materials Project or the Crystallography Open Database and relaxing it with the learned potential PET-OMat"}, "values": {"refractive_index_at_long_wavelengths": 2.68, "electronic_permittivity": 7.19, "refractive_index_at_589_nm": 2.88, "refractive_index_at_589_nm_by_polarisation": {"across c": 2.87, "along c": 2.89}, "birefringence_at_long_wavelengths": 0.019, "birefringence_at_589_nm": 0.017, "abbe_number": null, "onset_of_direct_absorption_at_1_per_μm_eV": 3.07, "onset_above_band_gap_eV": 0.54, "onset_of_direct_absorption_at_10_per_μm_eV": 3.76, "direct_absorption_at_589_nm_per_μm": 0, "efficiency_of_an_ideal_solar_cell_0.5_μm_thick_by_direct_absorption_percent": 3.8}, "ground_state": {"method": "r²SCAN+rVV10", "program": "dft", "energy_above_hull_meV_per_atom": 18, "magnetic_order": "none"}, "notes_on_the_results": {"notes": ["Every transition is moved up by 0.40 eV, which makes the least direct gap 2.79 eV, as in HSE06. The band gap in HSE06 is 2.53 eV, and without phonons nothing is absorbed between the two.", "The transition across r²SCAN+rVV10's least direct gap, at a point near k = (0, 0, 0.04), is weak: its Kane energy 2|p|²/m is 0.83 eV, as a mean over polarisations (1.3 across c and 0.00 along c). That is summed over the 2 transitions within about 0.03 eV of the lowest. The first transition at that point whose mean Kane energy is 1 eV or more lies 0.28 eV higher.", "Some polarisation reaches 1 per μm at 3.02 eV, and at 3.24 eV all of them do, a spread of 0.22 eV. By axis, it is first reached at 3.02 eV across c and 3.24 eV along c.", "Up to 10 eV, the mean ε₂, smoothed, has a peak of 21 at 5.6 eV.", "The mean index rises by 0.1666 from 656 to 486 nm, for an Abbe number of 11.3, which doesn't count, since with phonons the crystal would absorb some of that light across its indirect gap.", "Sunlight (AM1.5G) offers 5.9 mA/cm² above the band gap of 2.53 eV, of which a film 500 nm thick on a mirror, with no reflection at its front, absorbs 1.9 by direct transitions. With only the radiative loss of a perfect absorber with that gap, a film's efficiency would be 3.8%.", "Spin–orbit coupling, which is left out, narrows the least direct gap by 0.31 eV, and may move the onsets by as much. A solar cell's efficiency could be far from this one."]}, "run_times": {"this_property": ["HSE06 single point with band energies (4 atoms, 108 k-points, bands at 4 k-points): 10 s on 16 vCPUs (AMD EPYC).", "r²SCAN+rVV10 single point with independent-particle optics, 2 runs (4 atoms, 150 k-points): 7 s (1 k-point for the optics, 8 empty bands) and 24 s (20 empty bands) on 4 vCPUs (Intel Xeon 6975P-C).", "Together these used 4.7 vCPU-minutes."]}}